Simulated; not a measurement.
{"series": "Responses to fields and strains: GaN with 8 Mg on cation sites and 8 Hf on cation sites, in a cell of 48 formula units, as a film", "what_changes": "the strain", "about": "These values are gathered from the members' own records, and the series may have further members that aren't given here. A pair of members is compared in the methods that have both. The methods disagree on it if two put it in opposite orders, each by more than any stated margin, and it's otherwise too close to tell if one is within that margin. Signs are counted likewise. A percentage is null where the mean size is within the margin. Agreement between methods doesn't show that they're right.", "quantities": [{"quantity": "the wurtzite phase's static permittivity along c", "methods_and_checks": ["DFT, for one domain at 0 K, from structures that the learned potential PET-MAD proposed. Each functional has its own relaxations. Against measurements, the static permittivity of stress-free cells in r²SCAN+rVV10 had errors of +0 to +1% (2 values) in GaN."], "members": [{"member": "-2%", "r²SCAN+rVV10": 11.44, "r²SCAN": 11.5, "PBEsol": 12.16, "LDA": 11.8}, {"member": "0%", "r²SCAN+rVV10": 12.33, "r²SCAN": 12.34, "PBEsol": 13.09, "LDA": 12.75}, {"member": "2%", "r²SCAN+rVV10": 13.69, "r²SCAN": 13.57, "PBEsol": 14.56, "LDA": 14.28}], "agreement": {"margin": 0.05, "all methods": {"on_each_member's_sign": {"agree": 3, "disagree": 0}, "on_each_pair's_order": {"agree": 3, "disagree": 0}}, "r²SCAN against r²SCAN+rVV10": {"on_each_member's_sign": {"agree": 3, "disagree": 0}, "on_each_pair's_order": {"agree": 3, "disagree": 0}, "mean_difference": -0.0167, "mean_absolute_difference_as_percent_of_the_mean_size": 0.5, "mean_absolute_difference_in_changes_between_members_as_percent_of_their_mean_size": 8.0}, "PBEsol against r²SCAN+rVV10": {"on_each_member's_sign": {"agree": 3, "disagree": 0}, "on_each_pair's_order": {"agree": 3, "disagree": 0}, "mean_difference": 0.783, "mean_absolute_difference_as_percent_of_the_mean_size": 6.3, "mean_absolute_difference_in_changes_between_members_as_percent_of_their_mean_size": 6.7}, "LDA against r²SCAN+rVV10": {"on_each_member's_sign": {"agree": 3, "disagree": 0}, "on_each_pair's_order": {"agree": 3, "disagree": 0}, "mean_difference": 0.457, "mean_absolute_difference_as_percent_of_the_mean_size": 3.7, "mean_absolute_difference_in_changes_between_members_as_percent_of_their_mean_size": 10.2}}}, {"quantity": "the wurtzite phase's e33, in C/m²", "methods_and_checks": ["DFT, for one domain at 0 K, from structures that the learned potential PET-MAD proposed. Each functional has its own relaxations. This quantity wasn't checked against measurements in GaN."], "members": [{"member": "-2%", "r²SCAN+rVV10": 1.08, "r²SCAN": 0.99, "PBEsol": 1.02, "LDA": 1.12}, {"member": "0%", "r²SCAN+rVV10": 1.66, "r²SCAN": 1.55, "PBEsol": 1.6, "LDA": 1.72}, {"member": "2%", "r²SCAN+rVV10": 2.34, "r²SCAN": 2.19, "PBEsol": 2.3, "LDA": 2.46}], "agreement": {"margin": 0.015, "all methods": {"on_each_member's_sign": {"agree": 3, "disagree": 0}, "on_each_pair's_order": {"agree": 3, "disagree": 0}}, "r²SCAN against r²SCAN+rVV10": {"on_each_member's_sign": {"agree": 3, "disagree": 0}, "on_each_pair's_order": {"agree": 3, "disagree": 0}, "mean_difference": -0.117, "mean_absolute_difference_as_percent_of_the_mean_size": 6.9, "mean_absolute_difference_in_changes_between_members_as_percent_of_their_mean_size": 4.8}, "PBEsol against r²SCAN+rVV10": {"on_each_member's_sign": {"agree": 3, "disagree": 0}, "on_each_pair's_order": {"agree": 3, "disagree": 0}, "mean_difference": -0.0533, "mean_absolute_difference_as_percent_of_the_mean_size": 3.1, "mean_absolute_difference_in_changes_between_members_as_percent_of_their_mean_size": 1.6}, "LDA against r²SCAN+rVV10": {"on_each_member's_sign": {"agree": 3, "disagree": 0}, "on_each_pair's_order": {"agree": 3, "disagree": 0}, "mean_difference": 0.0733, "mean_absolute_difference_as_percent_of_the_mean_size": 4.3, "mean_absolute_difference_in_changes_between_members_as_percent_of_their_mean_size": 6.3}}}, {"quantity": "the wurtzite phase's d33 with its plane clamped, in pm/V", "methods_and_checks": ["DFT, for one domain at 0 K, from structures that the learned potential PET-MAD proposed. Each functional has its own relaxations. This quantity wasn't checked against measurements in GaN."], "members": [{"member": "-2%", "r²SCAN+rVV10": 3.57, "r²SCAN": 3.28, "PBEsol": 3.58, "LDA": 3.69}, {"member": "0%", "r²SCAN+rVV10": 6.58, "r²SCAN": 6.11, "PBEsol": 6.71, "LDA": 6.87}, {"member": "2%", "r²SCAN+rVV10": 11.33, "r²SCAN": 10.5, "PBEsol": 11.89, "LDA": 12.15}], "agreement": {"margin": 0.05, "all methods": {"on_each_member's_sign": {"agree": 3, "disagree": 0}, "on_each_pair's_order": {"agree": 3, "disagree": 0}}, "r²SCAN against r²SCAN+rVV10": {"on_each_member's_sign": {"agree": 3, "disagree": 0}, "on_each_pair's_order": {"agree": 3, "disagree": 0}, "mean_difference": -0.53, "mean_absolute_difference_as_percent_of_the_mean_size": 7.4, "mean_absolute_difference_in_changes_between_members_as_percent_of_their_mean_size": 7.0}, "PBEsol against r²SCAN+rVV10": {"on_each_member's_sign": {"agree": 3, "disagree": 0}, "on_each_pair's_order": {"agree": 3, "disagree": 0}, "mean_difference": 0.233, "mean_absolute_difference_as_percent_of_the_mean_size": 3.3, "mean_absolute_difference_in_changes_between_members_as_percent_of_their_mean_size": 7.1}, "LDA against r²SCAN+rVV10": {"on_each_member's_sign": {"agree": 3, "disagree": 0}, "on_each_pair's_order": {"agree": 3, "disagree": 0}, "mean_difference": 0.41, "mean_absolute_difference_as_percent_of_the_mean_size": 5.7, "mean_absolute_difference_in_changes_between_members_as_percent_of_their_mean_size": 9.0}}}, {"quantity": "the wurtzite phase's thickness coupling kt², in %", "methods_and_checks": ["DFT, for one domain at 0 K, from structures that the learned potential PET-MAD proposed. Each functional has its own relaxations. This quantity wasn't checked against measurements in GaN."], "members": [{"member": "-2%", "r²SCAN+rVV10": 3.7, "r²SCAN": 3.1, "PBEsol": 3.3, "LDA": 3.8}, {"member": "0%", "r²SCAN+rVV10": 9.1, "r²SCAN": 8.0, "PBEsol": 8.5, "LDA": 9.5}, {"member": "2%", "r²SCAN+rVV10": 17.9, "r²SCAN": 16.1, "PBEsol": 17.5, "LDA": 19.1}], "agreement": {"margin": 0.15, "all methods": {"on_each_member's_sign": {"agree": 3, "disagree": 0}, "on_each_pair's_order": {"agree": 3, "disagree": 0}}, "r²SCAN against r²SCAN+rVV10": {"on_each_member's_sign": {"agree": 3, "disagree": 0}, "on_each_pair's_order": {"agree": 3, "disagree": 0}, "mean_difference": -1.17, "mean_absolute_difference_as_percent_of_the_mean_size": 11.4, "mean_absolute_difference_in_changes_between_members_as_percent_of_their_mean_size": 8.5}, "PBEsol against r²SCAN+rVV10": {"on_each_member's_sign": {"agree": 3, "disagree": 0}, "on_each_pair's_order": {"agree": 3, "disagree": 0}, "mean_difference": -0.467, "mean_absolute_difference_as_percent_of_the_mean_size": 4.6, "mean_absolute_difference_in_changes_between_members_as_percent_of_their_mean_size": 1.4}, "LDA against r²SCAN+rVV10": {"on_each_member's_sign": {"agree": 3, "disagree": 0}, "on_each_pair's_order": {"agree": 3, "disagree": 0}, "mean_difference": 0.567, "mean_absolute_difference_as_percent_of_the_mean_size": 5.5, "mean_absolute_difference_in_changes_between_members_as_percent_of_their_mean_size": 7.7}}}, {"quantity": "the wurtzite phase's C33, in GPa", "methods_and_checks": ["DFT, for one domain at 0 K, from structures that the learned potential PET-MAD proposed. Each functional has its own relaxations. Against measurements, the stiffness of stress-free cells in r²SCAN+rVV10 had errors of −2 to +5% (5 values) in GaN."], "members": [{"member": "-2%", "r²SCAN+rVV10": 302.0, "r²SCAN": 301.0, "PBEsol": 286.0, "LDA": 302.0}, {"member": "0%", "r²SCAN+rVV10": 253.0, "r²SCAN": 253.0, "PBEsol": 239.0, "LDA": 251.0}, {"member": "2%", "r²SCAN+rVV10": 206.0, "r²SCAN": 209.0, "PBEsol": 193.0, "LDA": 203.0}], "agreement": {"margin": 1.5, "all methods": {"on_each_member's_sign": {"agree": 3, "disagree": 0}, "on_each_pair's_order": {"agree": 3, "disagree": 0}}, "r²SCAN against r²SCAN+rVV10": {"on_each_member's_sign": {"agree": 3, "disagree": 0}, "on_each_pair's_order": {"agree": 3, "disagree": 0}, "mean_difference": 0.667, "mean_absolute_difference_as_percent_of_the_mean_size": 0.5, "mean_absolute_difference_in_changes_between_members_as_percent_of_their_mean_size": 4.2}, "PBEsol against r²SCAN+rVV10": {"on_each_member's_sign": {"agree": 3, "disagree": 0}, "on_each_pair's_order": {"agree": 3, "disagree": 0}, "mean_difference": -14.3, "mean_absolute_difference_as_percent_of_the_mean_size": 5.7, "mean_absolute_difference_in_changes_between_members_as_percent_of_their_mean_size": 3.1}, "LDA against r²SCAN+rVV10": {"on_each_member's_sign": {"agree": 3, "disagree": 0}, "on_each_pair's_order": {"agree": 3, "disagree": 0}, "mean_difference": -1.67, "mean_absolute_difference_as_percent_of_the_mean_size": 0.7, "mean_absolute_difference_in_changes_between_members_as_percent_of_their_mean_size": 3.1}}}]}